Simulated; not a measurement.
{"formula": "Au8InSb2", "space_group": "P-1", "property": "Bader charges", "method": {"name": "r²SCAN, with Bader's analysis of the density", "program": "our DFT code", "known_error": "In our tests on over 100 crystals, our DFT code's and VASP's mean charges of an element differed by 0.01 e in the median, and by about 0.3 e at most, in perchlorates, where our DFT code's match a calculation with all the electrons."}, "notes": ["Sites are numbered by element in the order of the structure's list, and are given only where an element's atoms differ by 0.05 e or more.", "A Bader charge is not an oxidation state: in a salt it's usually smaller, and in an alloy it also counts how the atoms share the space.", "Our own script averages the atoms' charges, and gives any maximum of the density on a bond between two like atoms of a non-metal or metalloid to those atoms.", "Electrons between the atoms, as in an electride, count as an atom's unless the density has a maximum there.", "The values leave out spin–orbit coupling."], "values": {"mean_charges_e": {"Au": -0.26, "In": 0.74, "Sb": 0.65}, "charges_of_unlike_sites_e": {"Au1": -0.25, "Au2": -0.24, "Au3": -0.18, "Au4": -0.35}, "mean_basin_volumes_Å3": {"Au": 20.8, "In": 21.0, "Sb": 21.4}}, "structure": {"cell": {"a": 5.5, "b": 5.71, "c": 8.149, "alpha": 84.12, "beta": 85.71, "gamma": 64.71}, "sites": [["Au", "2i", 0.0689, 0.1957, 0.6641], ["Au", "2i", 0.1848, 0.6491, 0.6587], ["Au", "2i", 0.3636, 0.9166, 0.3921], ["Au", "2i", 0.3746, 0.2535, 0.9162], ["In", "1a", 0, 0, 0], ["Sb", "2i", 0.3465, 0.371, 0.2306]], "relaxed_in": "r²SCAN", "starting_structure": "a calculated one from the Alexandria database"}, "ground_state": {"method": "r²SCAN", "program": "our DFT code", "energy_above_hull_meV_per_atom": 64, "magnetic_order": "none"}, "run_times": {"this_property": ["Our DFT code, r²SCAN single point with Bader charges (11 atoms, 378 k-points): 37 s on 16 vCPUs (Intel Xeon)."]}}